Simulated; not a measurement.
{"formula": "Zr2NiRuSb2", "space_group": "I-42d", "property": "relaxed structure and formation energy", "method": {"name": "r²SCAN", "program": "dft", "known_error": "On compounds other than oxides and halides in our tests, it missed measured formation enthalpies by 0.06 eV per atom and volumes by 1.6% on average. Its competing phases and elements may have used one too. Put on one zero, their energies agreed within 0.13 meV per atom in nine of ten, but about one magnetic run in fifty ended in another state."}, "notes": ["A learned potential took the relaxation's first steps, and DFT finished it. No distortion of lower symmetry was looked for, except any that an order of spins or orbitals brings, so the crystal may be unstable against one.", "The values with spin–orbit coupling rest on a further run, with no atom moved. All the others leave it out.", "The hull is built from a list of measured and predicted phases of these elements, in the same method. Most of those were relaxed by a learned potential and then loosely by DFT, which in a few left the potential's cell as it was.", "In our tests the cohesive energies of 22 transition metals missed by 0.4 eV per atom on average, and a compound carries its elements' errors in proportion.", "Our list of phases has no other structure of this formula, so none was compared."], "caution": "Some of these results are doubtful; see the notes after them.", "structure": {"cell": {"a": 6.215, "c": 12.415}, "sites": [["Zr", "8d", 0.2473, 0.25, 0.125], ["Ni", "4a", 0, 0, 0], ["Ru", "4b", 0, 0, 0.5], ["Sb", "8d", 0.7535, 0.25, 0.125]], "relaxed_in": "r²SCAN", "before_relaxation": {"source": "a calculated one from the Open Quantum Materials Database", "space_group": "I-42d", "cell": {"a": 6.246, "c": 12.463}, "sites": [["Zr", "8d", 0.2478, 0.25, 0.125], ["Ni", "4a", 0, 0, 0], ["Ru", "4b", 0, 0, 0.5], ["Sb", "8d", 0.7543, 0.25, 0.125]]}}, "values": {"formation_energy_eV_per_atom": -0.848, "energy_above_hull_meV_per_atom": 0, "cohesive_energy_eV_per_atom": 5.42, "band_gap_eV": 0.63, "gap_is_direct": false, "least_direct_gap_eV": 0.9, "density_g_per_cm3": 8.11, "volume_Å3_per_atom": 19.98, "magnetic_order": "none", "formation_energy_with_spin_orbit_eV_per_atom": -0.845, "band_gap_with_spin_orbit_eV": 0.63, "least_direct_gap_with_spin_orbit_eV": 0.9, "dimensions_of_bonding": 3, "is_polar": false, "nearest_neighbours_Å": {"Ni–Sb": 2.68, "Zr–Ni": 2.68, "Zr–Ru": 2.7}, "neighbours": {"Zr": "2 Ni at 2.68 Å, 2 Ru at 2.70 Å and 6 Sb at 3.07 to 3.15 Å", "Ni": "4 Sb at 2.68 Å and 4 Zr at 2.68 Å", "Ru": "4 Zr at 2.70 Å and 4 Sb at 2.70 Å", "Sb": "2 Ni at 2.68 Å, 2 Ru at 2.70 Å and 6 Zr at 3.07 to 3.15 Å"}, "lowest_mixture_of_other_formulas": [{"formula": "Zr3Ni4Sb4", "space_group": "I-42m", "share_of_atoms": 0.458, "formation_energy_eV_per_atom": -0.731, "structure_is_from": "OQMD"}, {"formula": "Zr2Ru3Sb2", "space_group": "R3m", "share_of_atoms": 0.356, "formation_energy_eV_per_atom": -0.698, "structure_is_from": "OQMD"}, {"formula": "Zr10Sb7", "space_group": "P-31m", "share_of_atoms": 0.157, "formation_energy_eV_per_atom": -0.831, "structure_is_from": "our own calculations"}, {"formula": "ZrRu", "space_group": "Pm-3m", "share_of_atoms": 0.028, "formation_energy_eV_per_atom": -0.72, "structure_is_from": "the Materials Project"}], "energy_above_that_mixture_meV_per_atom": -113}, "notes_on_the_results": {"notes": ["With a gap as narrow as this crystal's, r²SCAN can put the wrong valley lowest, as it does in Ge.", "The formation energy is relative to ω-Zr (lower in r²SCAN than its usual form), ferromagnetic fcc Ni, hcp Ru and rhombohedral Sb.", "The relaxed crystal is itself among the listed phases, one from OQMD.", "No moments survive from a start with parallel spins.", "The band gap is indirect, from Γ to a point near k = (0, 0, 0.73). The least direct gap lies at Γ. Here k is in the reciprocal axes of the conventional cell.", "Without spin–orbit coupling, a narrow gap in r²SCAN of a compound of Sb, Te, Hg or Tl can be too wide as well as too narrow."]}, "run_times": {"relaxation_and_ground_state": ["The learned potential PET-OMat, first guess at the structure, which DFT may not use (12 atoms): 7 s on 4 vCPUs (Intel Xeon).", "r²SCAN single point, 4 runs (12 atoms): from 8 s (75 k-points) to 32 s (6×6×6 k-mesh) on 4 vCPUs (AMD EPYC), summing to 80 s.", "r²SCAN relaxation (12 atoms, 75 k-points, 5 steps): 13 s on 4 vCPUs (AMD EPYC).", "r²SCAN single point with band energies, 2 runs (12 atoms, 5×5×5 k-mesh): 13 s (bands at 9 k-points) and 44 s (bands at 61 k-points) on 4 vCPUs (AMD EPYC).", "r²SCAN+SOC single point with band energies (12 atoms, 75 k-points, bands at 10 k-points): 21 s on 16 vCPUs (AMD EPYC).", "Together these used 16 vCPU-minutes."]}}